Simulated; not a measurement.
{"formula": "MgGa4O7", "space_group": "C2/c", "property": "point defect", "of": {"defect": "Al on Mg's site"}, "method": {"name": "r²SCAN supercell at one k-point, searched from several starting structures in PBEsol, corrected for its size, and set against HSE06's band edges", "program": "VASP 6.6.1, with our DFT code for the band edges and the permittivity, and pydefect 0.10.1 for the correction"}, "notes": ["Charges from +1 to −1 were calculated, in a supercell of 96 atoms whose images lie 10.4 Å apart. There, at one mean-value k-point, away from Γ, VASP relaxed eleven defect structures with PBEsol, and then, with r²SCAN, the best at each charge that the defect held. A relaxation stops, often at its first step in the second functional, once it is predicted to gain under 4 meV more in the first or 8 meV in the second, and that gain is counted. One that runs out of steps may have up to 50 meV left. The size correction (after Kumagai and Oba) uses a static permittivity of 6 to 26 by axis.", "The remaining notes are on the crystal's structure and ground state.", "The gap in r²SCAN is typically 20 to 30% too narrow, by our tests."], "caution": "Some of these results are doubtful; see the notes after them.", "values": {"host_band_gap_eV": 4.5, "stable_charges": [1, 0], "transition_levels": [{"charges": "+1/0", "above_valence_band_eV": 4.47, "below_conduction_band_eV": 0.04, "kind": "shallow donor"}], "formation_energy_with_fermi_level_at_valence_band_top_eV": {"+1": -3.17, "0": 1.3, "-1": 6.12}, "formation_energy_with_fermi_level_in_mid_gap_eV": -0.92, "growth_for_these_energies": {"favours_the_defect": "most", "chemical_potentials_from_elements_at_0_K_eV": {"Al": -3.31, "Mg": -2.96}, "in_equilibrium_with": ["the phases into which the crystal would decompose, in its place", "solid Ga₂O₃ from the Materials Project", "solid MgGa₂O₄ from OQMD", "solid GaO from our own calculations", "solid MgGaAlO₄ from OQMD"]}}, "structure": {"cell": {"a": 12.581, "b": 8.856, "c": 5.471, "beta": 104.97}, "sites": [["Mg", "4e", 0, 0.2194, 0.25], ["Ga", "8f", 0.1212, 0.4359, 0.7133], ["Ga", "8f", 0.1465, 0.0836, 0.8319], ["O", "4e", 0, 0.4541, 0.25], ["O", "8f", 0.1014, 0.2414, 0.6141], ["O", "8f", 0.1053, 0.0849, 0.1302], ["O", "8f", 0.1994, 0.4364, 0.0553]], "relaxed_in": "r²SCAN", "starting_structure": "a guess, made by putting other elements into another crystal's structure, and relaxing or resizing it with learned potentials"}, "ground_state": {"method": "r²SCAN", "program": "our DFT code", "energy_above_hull_meV_per_atom": 41, "magnetic_order": "none"}, "notes_on_the_results": {"notes": ["Aligned by the mean electrostatic potential, HSE06's valence-band top lies 0.81 eV below r²SCAN's, and its conduction-band bottom 0.37 eV above r²SCAN's, whose gap is 3.33 eV with the supercell's settings. Unless it is said below, a deep level stays put while those edges move, so its depth changes by that edge's shift.", "The level (+1/0) is shallow: no deeper state of its electron was found by a search that began in PBEsol, and a hydrogen-like model with a calculated band mass of 0.33 free-electron masses binds it by roughly 0.037 eV. No negative state was found to be stable in the gap (though the crossing (+1/−1) lies only 0.14 eV inside the conduction band).", "At a charge of +1, it has 5 O at 1.85 to 1.95 Å, where Mg had 5 O at 2.01 to 2.08 Å.", "At a charge of −1 it or the atoms near it can rearrange, but the best such structure that was found misses being stable by 0.32 eV where it comes nearest: it has 5 O at 1.84 to 1.95 Å, where Mg had 5 O at 2.01 to 2.08 Å, and one O atom has moved 1.2 Å away from the defect's site.", "These energies put the crystal 41 meV per atom above its competing phases of other formulas, so it is taken as level with them, which narrows the chemical potentials' range or fixes them.", "At a charge of −1 the extra electrons spread widely from each of the search's usual starting structures that settled in PBEsol, whose conduction band lies too low. So four distorted starting structures were relaxed again at a k-point where that band lies 0.85 eV higher. The lowest structure that kept those electrons localised was relaxed in r²SCAN at the usual k-point, and kept them there too.", "O₂ is taken as no richer than at 1000 K and 1 bar, and all else is at 0 K. With the Fermi level less than 3.17 eV above the valence-band top its energy is below zero, so it would form until it had pushed the Fermi level back.", "Only the nearest neighbours are listed, so longer bonds may be left out. HSE06 often makes so wide a gap too narrow, by a few tenths of an eV or, in the widest, by over 2 eV, so levels may lie further from one edge or both than is given, and one just inside the true gap may be missed. The edges' error also passes into the formation energies of charged states, and of those with a shallow or localised carrier."], "on_the_method": {"known_error": "Twenty donors' levels were 0.15 eV from measured ones on average, but the seven deeper than 0.1 eV were 0.4 off and the worst 1.4; formation energies were 0.5 eV off for Schottky and Frenkel pairs, nearly all in halides, and a like calculation of neutral oxygen vacancies was 0.8 eV off."}}, "run_times": {"this_property": ["Our DFT code, r²SCAN single point (24 atoms, 36 k-points): 10 s on 4 vCPUs (Intel Xeon).", "Our DFT code, HSE06 single point with band energies (24 atoms, 30 k-points, bands at 2 k-points): 93 s on 16 vCPUs (Intel Xeon).", "Our DFT code, r²SCAN single point with band energies (24 atoms, 64 k-points, bands at 4 k-points): 21 s on 4 vCPUs (Intel Xeon).", "Our DFT code, r²SCAN DFPT Γ-point phonons, permittivity and Born charges with their ground state (24 atoms, 36 k-points, further k-points of its own for the field's response): 65 s on 16 vCPUs (AMD EPYC).", "pydefect, finite-size charge corrections, 11 runs: 2 to 3 s each on 4 vCPUs (AMD EPYC), summing to 26 s.", "Its runs, timed or not, include those on the perfect crystal, and any on an element, but not those behind its hull of competing phases."]}}